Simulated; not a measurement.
{"formula": "CeIr2", "space_group": "Fd-3m", "property": "relaxed structure and ground state", "method": {"name": "PBE0", "program": "dft", "in_general": "The crystal is relaxed with density functional theory in a plane-wave PAW code, using PBE0, a hybrid functional with a quarter of exact exchange, with spin. DFT starts from a learned potential's guess (PET-MAD or PET-OMat) where that lies near the starting structure, and from the starting structure too where the guess goes far. A few collinear magnetic orders are tried wherever a moment survives, and the relaxation keeps the starting symmetry unless such an order lowers it. All this is at 0 K, for perfectly ordered crystals, without zero-point energy, spin–orbit coupling, a Hubbard U or long-range dispersion forces. Here r²SCAN relaxes each crystal first and searches its magnetic orders. PBE0 then relaxes it again on a coarser k-mesh, and its energy is corrected to the usual mesh by the change that r²SCAN shows between the two. In HSE06, where we tested it, that leaves an error of about 2 meV per atom in an insulator, and up to 20 in a metal. Where both functionals give a crystal no moments and a gap of over 0.15 eV, and r²SCAN shows that the coarser mesh displaces its structure, that is corrected in the same way.", "caveats": ["Elemental Ce has several states of the f electrons in PBE0, and we haven't checked that the lowest is found. So a formation energy is less sure than usual."]}, "notes": ["Ce's 4f electrons are in the valence. Functionals often place such levels poorly, and we haven't tested PBE0 on them.", "PBE0 began from r²SCAN's result, and ran on a coarser k-mesh. Its energy is corrected to the usual mesh by the change that r²SCAN shows between the two, which in a metal leaves it uncertain by 5 to 20 meV per atom.", "Elemental Ce has several states of the f electrons in PBE0, and we haven't checked that the lowest is found. So a formation energy is less sure than usual."], "values": {"volume_Å3_per_atom": 18.55, "density_g_per_cm3": 15.65, "formation_energy_eV_per_atom": -0.866, "band_gap_eV": 0.0, "magnetic_order": "ferromagnetic", "net_spin_moment_μB_per_formula_unit": 0.99, "largest_atomic_spin_moment_μB": 1.01}, "structure": {"origin_choice": 2, "cell": {"a": 7.636}, "sites": [["Ce", "8a", 0.125, 0.125, 0.125], ["Ir", "16d", 0.5, 0.5, 0.5]], "relaxed_in": "PBE0", "starting_structure": "a calculated one from the Materials Project", "before_relaxation": {"space_group": "Fd-3m", "origin_choice": 2, "cell": {"a": 7.595}, "sites": [["Ce", "8a", 0.125, 0.125, 0.125], ["Ir", "16d", 0.5, 0.5, 0.5]]}}, "notes_on_the_results": {"notes": ["Relaxed CeIr₂: space group Fd-3m, 6 atoms in the primitive cell, 18.55 Å³ per atom, 15.65 g/cm³", "Neighbours: Ce has 12 Ir at 3.17 Å and 4 Ce at 3.31 Å. Ir has 6 Ir at 2.70 Å and 6 Ce at 3.17 Å [icosahedron].", "Formation energy: −0.866 eV per atom, from double hcp Ce (space group P6_3/mmc, ferromagnetic in the lowest state that our search found in PBE0; PBE0 puts this form 16 meV per atom lower than fcc Ce) and fcc Ir (space group Fm-3m).", "Magnetism: ferromagnetic, with a net moment of 0.99 μB per formula unit (μ₀M = 0.208 T). The moments within atomic spheres, whose radii are about 0.4 of each atom's shortest bond and so grow with it, are Ce 1.01, Ir −0.03 μB. This order is the lowest that a search in r²SCAN found from six collinear starts. In r²SCAN itself, the state without moments lies 3.5 meV per Ce above parallel spins.", "The d or f electrons can settle in several states. Started with a U on them, they end 200 meV per atom lower than from the usual start, before PBE0 moves any atom, and that state is given. The U itself isn't in the result.", "r²SCAN had relaxed the crystal to 18.18 Å³ per atom.", "Band gap (PBE0): none, so it is a metal."]}, "run_times": {"this_calculation": ["r²SCAN single point, 15 runs: from 5 s (6 atoms, 7×7×7 k-mesh, light settings) to 4.1 min (6 atoms, 9×9×9 k-mesh, spin-polarised) on 4 vCPUs, summing to 19 min.", "r²SCAN single point (12 atoms, 216 k-points, spin-polarised, light settings): 46 s on 16 vCPUs (AMD EPYC).", "r²SCAN relaxation, 3 runs (6 atoms, 7×7×7 k-mesh): from 17 s (4 steps) to 56 s (spin-polarised, 4 steps) on 4 vCPUs (AMD EPYC), summing to 97 s.", "PBE0 single point, 4 runs (6 atoms, 5×5×5 k-mesh): from 34 s to 72 s (spin-polarised) on 16 vCPUs, summing to 3.6 min.", "PBEsol+U single point, 2 runs (6 atoms, 3×3×3 k-mesh, spin-polarised): 3 to 6 s each on 4 vCPUs.", "PBEsol+U search for the lowest filling of the orbitals (6 atoms, 3×3×3 k-mesh, spin-polarised, light settings): 48 s on 4 vCPUs (Intel Xeon).", "PBE0 relaxation (6 atoms, 5×5×5 k-mesh, spin-polarised, 5 steps): 2.4 min on 16 vCPUs (AMD EPYC).", "Together these used 3.3 vCPU-hours."]}}